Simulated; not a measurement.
{"formula": "Y3C4", "space_group": "P4/mnc", "property": "lattice thermal conductivity", "of": {"temperature_K": 300}, "method": {"name": "the phonons' Boltzmann equation with three-phonon, four-phonon and isotope scattering but none by electrons, and wave-like tunnelling between branches, on forces from r²SCAN", "program": "The DFT code, phono3py 4.13 and FourPhonon 1.3, with our own scripts for the force constants", "known_error": "In our test on six metals, against the lattice's part in published calculations that have the electrons' scattering, three came within 15% and three were about 2 to 4 times too high, and four carbides and nitrides that we checked for their high values were 4 to 9 times too high."}, "notes": ["The conductivity is a mean over directions, for the perfect lattice as it is at 0 K, whether or not that survives to this temperature.", "The force constants were fitted to the forces in 20 randomly displaced supercells, without the long-range forces of Born charges, which need a gap.", "In r²SCAN the crystal has no gap, or one of under 0.1 eV. Heat that electrons carry, which is most of a good metal's, is left out, and so is their scattering of phonons. In our test, InAs, InSb and black phosphorus, whose calculated gaps are under 0.1 eV, came within 13% of their measured conductivities. Cu, TiC and θ-TaN came within 15% of the lattice's part in published calculations that have that scattering, but W was 4 times as high. Al was about 2 to 3.5 times as high as published even without it. TiN, HfN, TaC and NbC, which were checked for their high values, were 4 to 9 times as high as published lattice parts.", "The strongest bonds set the cubic forces' share, which says little of a loosely held atom.", "The carriers' medians are weighted by the heat that each mode carries, and that of the free path needn't be the product of the other two. These medians follow whichever modes still carry the heat, so more scattering can raise them.", "Branches are counted from the lowest at each wavevector.", "The phonons' mesh has 75 wavevectors, and a listed mode's share of the heat is that of all its equivalent wavevectors together. The modes nearest Γ also stand for the longer waves that the mesh misses, so their shares, and those of the lowest frequencies, depend on the mesh.", "Tunnelling between branches is in the conductivity, and is left out of the shares of the heat and of the medians.", "The grains' walls are taken to scatter every phonon. The values by axis within one grain have the bulk crystal's tunnelling.", "An element's sites are numbered in the order in which the structure lists them.", "The heat capacity and the diffusivity too are the vibrations' alone.", "The supercells' electrons are smeared by 0.2 eV, which weakens any anomaly that comes from the Fermi surface.", "Wavevectors q are in the reciprocal axes of the conventional cell."], "structure": {"cell": {"a": 8.118, "c": 16.002}, "sites": [["Y", "2a", 0, 0, 0], ["Y", "4e", 0, 0, 0.3127], ["Y", "8h", 0.202, 0.4044, 0], ["Y", "16i", 0.0998, 0.7117, 0.1466], ["C", "4e", 0, 0, 0.1573], ["C", "4e", 0, 0, 0.4595], ["C", "8g", 0.3503, 0.8503, 0.25], ["C", "8h", 0.1058, 0.6954, 0], ["C", "16i", 0.0982, 0.3064, 0.3264]], "relaxed_in": "r²SCAN", "starting_structure": "a calculated one from the Materials Project"}, "values": {"conductivity_W_per_m_K": 3.5, "conductivity_by_axis_W_per_m_K": {"a": 3.9, "b": 3.9, "c": 2.5}, "isotopically_pure_conductivity_W_per_m_K": 3.5, "conductivity_in_100_nm_grains_W_per_m_K": 2.4, "conductivity_by_axis_within_one_100_nm_grain_W_per_m_K": {"a": 2.8, "b": 2.8, "c": 1.8}, "frequency_below_which_heat_is_carried_in_100_nm_grains_cm-1": {"50%": 75, "90%": 188}, "percent_of_heat_by_the_lowest_three_branches_in_100_nm_grains": 46, "lattice_thermal_diffusivity_mm2_per_s": 1.6, "isochoric_heat_capacity_MJ_per_m3_K": 2.11, "heat_carriers": {"median_free_path_nm": 36, "median_speed_km_per_s": 3.4, "median_lifetime_ps": 10, "percent_of_heat_capacity_that_carries_half_the_heat": 0.49}, "frequency_below_which_heat_is_carried_cm-1": {"50%": 63, "90%": 151}, "percent_of_heat_by_frequency_cm-1": {"0 to 25": 7, "25 to 50": 26, "50 to 75": 28, "75 to 100": 18, "100 to 125": 7, "125 to 150": 4, "150 to 175": 2, "175 to 200": 2, "200 to 225": 1, "over 225": 5}, "percent_of_heat_by_branch": {"1": 19, "2": 23, "3": 14, "4": 11, "5": 6, "6": 2, "7 to 210": 24}, "modes_that_carry_the_most_heat": [{"branch": 3, "at": "q = (1/5, 0, 0)", "equivalent_wavevectors": 4, "frequency_cm-1": 55, "speed_km_per_s": 6.3, "lifetime_ps": 15, "percent_of_heat": 8.2}, {"branch": 2, "at": "q = (1/5, 0, 0)", "equivalent_wavevectors": 4, "frequency_cm-1": 34, "speed_km_per_s": 4.0, "lifetime_ps": 32, "percent_of_heat": 7.2}, {"branch": 1, "at": "q = (1/5, 0, 1/3)", "equivalent_wavevectors": 8, "frequency_cm-1": 41, "speed_km_per_s": 3.8, "lifetime_ps": 21, "percent_of_heat": 6.7}, {"branch": 4, "at": "q = (1/5, 1/5, 0)", "equivalent_wavevectors": 4, "frequency_cm-1": 75, "speed_km_per_s": 5.5, "lifetime_ps": 18, "percent_of_heat": 6.2}, {"branch": 1, "at": "q = (1/5, 0, 0)", "equivalent_wavevectors": 4, "frequency_cm-1": 28, "speed_km_per_s": 3.3, "lifetime_ps": 25, "percent_of_heat": 3.9}, {"branch": 2, "at": "q = (0, 0, 1/3)", "equivalent_wavevectors": 2, "frequency_cm-1": 24, "speed_km_per_s": 3.4, "lifetime_ps": 50, "percent_of_heat": 3.4}, {"branch": 1, "at": "q = (0, 0, 1/3)", "equivalent_wavevectors": 2, "frequency_cm-1": 24, "speed_km_per_s": 3.4, "lifetime_ps": 50, "percent_of_heat": 3.4}, {"branch": 2, "at": "q = (1/5, 1/5, 1/3)", "equivalent_wavevectors": 8, "frequency_cm-1": 54, "speed_km_per_s": 3.7, "lifetime_ps": 10, "percent_of_heat": 2.9}], "heat_capacity_weighted_anharmonic_linewidth_percent_of_frequency": 1.7, "cubic_forces_at_classical_thermal_displacements_percent_of_harmonic": 16, "four_phonon_percent_of_heat_carrying_phonons_scattering": 9, "tunnelling_percent_of_conductivity": 14}, "ground_state": {"method": "r²SCAN", "program": "dft", "energy_above_hull_meV_per_atom": 0, "magnetic_order": "none"}, "notes_on_the_results": {"notes": ["The conductivity would be 11% higher without four-phonon scattering, and unchanged in the relaxation-time approximation.", "Our own correction for the longest sound waves, which phono3py's mesh samples poorly, gives 18% of the conductivity.", "Tunnelling isn't calculated again for the mean values without four-phonon scattering, with one isotope of each element and in grains, but is held at 0.50 W/(m K).", "By the fitted force constants, the lowest optical mode at Γ is 61 cm⁻¹, moving the atoms mostly perpendicular to c, with 88% of its kinetic energy on Y (43% on Y4 and 33% on Y3) and 12% on C; and the lowest mode of the waves that double the cell, at Z, is 36 cm⁻¹, moving the atoms mostly perpendicular to c, with 86% of its kinetic energy on Y (45% on Y4 and 24% on Y3) and 14% on C. Under 40 cm⁻¹ the fit can be off by tens of cm⁻¹, and can hide a weak instability.", "A separate calculation of its harmonic spectrum, by frozen waves, found no imaginary mode at its own wavevectors."]}, "run_times": {"this_property": ["Drawing of randomly displaced supercells: 5 s on 4 vCPUs (AMD EPYC).", "r²SCAN single point, 24 runs: from 3.2 min (210 atoms, 12 k-points) to 9.7 min (350 atoms, 10 k-points) on 16 vCPUs (AMD EPYC), summing to 2.4 h.", "phono3py and FourPhonon, phonon Boltzmann transport with three-phonon scattering and randomly sampled four-phonon processes, after a fit of force constants to given forces (70 atoms, 75 three-phonon q-points): 12 min on 16 vCPUs (AMD EPYC).", "Together these used 41 vCPU-hours."]}}